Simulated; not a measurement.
{"formula": "Ag2W2O7", "space_group": "P-1", "property": "refractive index and optical absorption", "method": {"name": "r²SCAN by independent particles, moved to HSE06's gap, without excitons, local fields, phonons or spin–orbit coupling", "program": "dft", "known_error": "In our tests on 54 crystals with direct gaps over 1.2 eV, it missed the refractive index measured below the gap by 3% on average, while Abbe numbers were about a quarter too high, and absorption near the edge was often only half the measured."}, "notes": ["If p, d or f levels of W form a band edge, spin–orbit coupling mixes them, which can brighten a weak or forbidden transition, though not one that parity forbids, and can shrink the spread between polarisations.", "The onsets share the error of HSE06's gap. In our tests on 25 oxides of early transition metals to which it gave 2 to 4 eV, HSE06 missed the measured gap, mostly an edge of absorption, by 0.4 eV on average, and was usually too wide.", "The remaining notes are on the crystal's structure and ground state.", "r²SCAN puts Cu's and Ag's filled d levels too high, so such a compound's gap is typically 0.8 to 1.5 eV too narrow, and can close."], "structure": {"cell": {"a": 6.014, "b": 7.084, "c": 7.605, "alpha": 72.56, "beta": 85.53, "gamma": 76.52}, "sites": [["Ag", "2i", 0.2215, 0.2131, 0.2452], ["Ag", "2i", 0.2236, 0.835, 0.539], ["W", "2i", 0.2253, 0.7906, 0.046], ["W", "2i", 0.2322, 0.2465, 0.7239], ["O", "2i", 0.0733, 0.7865, 0.2953], ["O", "2i", 0.1075, 0.1426, 0.0018], ["O", "2i", 0.1655, 0.5053, 0.6983], ["O", "2i", 0.277, 0.5361, 0.0684], ["O", "2i", 0.2986, 0.9017, 0.8046], ["O", "2i", 0.3424, 0.2271, 0.5052], ["O", "2i", 0.482, 0.8159, 0.1535]], "relaxed_in": "r²SCAN", "starting_structure": "a calculated one from the Alexandria database"}, "values": {"refractive_index_at_long_wavelengths": 2.23, "electronic_permittivity": 4.97, "refractive_index_at_589_nm": 2.33, "refractive_index_at_589_nm_by_polarisation": {"at 37° from a": 2.25, "at 31° from b": 2.32, "at 5° from c": 2.41}, "birefringence_at_long_wavelengths": 0.117, "birefringence_at_589_nm": 0.158, "abbe_number": 16, "onset_of_direct_absorption_at_1_per_μm_eV": 3.14, "onset_above_band_gap_eV": 0.27, "onset_of_direct_absorption_at_10_per_μm_eV": 3.65, "direct_absorption_at_589_nm_per_μm": 0, "efficiency_of_an_ideal_solar_cell_0.5_μm_thick_by_direct_absorption_percent": 3.1}, "ground_state": {"method": "r²SCAN", "program": "dft", "energy_above_hull_meV_per_atom": 0, "magnetic_order": "none"}, "notes_on_the_results": {"notes": ["Every transition is moved up by 1.07 eV, which makes the least direct gap 2.94 eV, as in HSE06. The band gap in HSE06 is 2.86 eV, and without phonons nothing is absorbed between the two.", "The transition across r²SCAN's least direct gap, at Γ, is forbidden or nearly so: its Kane energy 2|p|²/m is under 0.01 eV. The first transition at that point whose mean Kane energy is 1 eV or more lies 2.36 eV higher.", "Some polarisation reaches 1 per μm at 3.08 eV, and at 3.44 eV all of them do, a spread of 0.36 eV. The first polarisation lies at 50° from c and the last at 43° from a, 69° apart.", "Up to 10 eV, the mean ε₂, smoothed by 0.1 eV, has peaks of 2.0 at 3.8 eV and 6.2 at 6.4 eV.", "Sunlight (AM1.5G) offers 2.7 mA/cm² above the band gap of 2.86 eV, of which a film 500 nm thick on a mirror, with no reflection at its front, absorbs 1.3 by direct transitions. With only the radiative loss of a perfect absorber with that gap, a film's efficiency would be 3.1%."]}, "run_times": {"this_property": ["HSE06 single point with band energies (22 atoms, 36 k-points, bands at 7 k-points): 33 s on 16 vCPUs (AMD EPYC).", "r²SCAN single point with independent-particle optics (22 atoms, 60 k-points, 193 bands, k·p interpolation between the k-points): 34 s on 16 vCPUs (AMD EPYC).", "r²SCAN single point with independent-particle optics (22 atoms, 60 k-points, 1 k-point for the optics, 52 empty bands): 23 s on 16 vCPUs (Intel Xeon).", "Together these used 24 vCPU-minutes."]}}